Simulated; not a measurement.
{"formula": "AgSeO4", "space_group": "C2/c", "property": "phonon spectrum", "method": {"name": "harmonic phonons by finite displacements in r²SCAN", "program": "The DFT code for the forces and phonopy 4.13 for the interpolation, with our own scripts for the force constants and sums", "known_error": "In our tests of r²SCAN on magnetic insulators, mostly with a U, the highest optical frequency at Γ, without any longitudinal shift, was typically 1% from the measured one and at worst 35% (17 crystals), and the entropy, which lacks the spins' part, up to 22% too low (4)."}, "notes": ["The force constants are from frozen waves at 6 distinct wavevectors, on a superlattice that is at least 9 Å across. One further wave was calculated apart, and the interpolation doesn't use it.", "The LO–TO splitting is from Born charges and ε∞ found by perturbation theory with PBEsol+U, on the crystal as relaxed in PBEsol+U, with a U of 5 eV on Ag, so the longitudinal modes and the highest frequency are less sure than the rest.", "The optical frequencies at Γ are without the shift of the longitudinal modes.", "The sums over the modes are given whether or not the crystal survives to each temperature, and leave out anharmonicity, thermal expansion and the spins' part.", "An instability between the calculated wavevectors could be missed, as could a weak one to a uniform strain.", "The Debye temperature is that of a Debye spectrum with the same mean frequency, and can lie far from the usual one, which rests on the sound waves.", "The dispersion's lines are in the reciprocal axes of the conventional cell, and run from Γ up to the wave that doubles the primitive cell. A point with * is interpolated, which is least sure for the lowest branches, and can make a real mode imaginary. At ζ = 0 the longitudinal modes have their shift for that direction. On a superlattice under 10 Å across, a low mode with * can be off by half or more, as one was in our test of HfVGe. Here the interpolation may well make the lowest modes too soft.", "A negative frequency is an imaginary one.", "Wavevectors q are in the reciprocal axes of the conventional cell.", "The remaining notes are on the crystal's structure and ground state.", "r²SCAN can choose the wrong magnetic order, or give one to a crystal that really has none."], "caution": "Some of these results are doubtful; see the notes after them.", "values": {"has_imaginary_modes": false, "highest_frequency_cm-1": 878, "optical_frequencies_at_gamma_cm-1": [66, 79, 87, 97, 110, 138, 142, 150, 172, 182, 204, 226, 252, 269, 272, 296, 312, 358, 383, 422, 422, 437, 465, 469, 474, 789, 791, 795, 807, 813, 813, 817, 865], "highest_longitudinal_frequency_at_gamma_cm-1": 876, "frequencies_at_zone_boundary_cm-1": {"q = (1, 0, 0)": [17, 60, 68, 75, 80, 90, 90, 120, 127, 134, 141, 159, 164, 207, 211, 251, 262, 277, 292, 332, 346, 375, 421, 456, 456, 465, 470, 488, 791, 801, 802, 808, 815, 819, 847, 878], "q = (1/2, 1/2, 1/2)": [27, 45, 57, 61, 72, 90, 110, 118, 124, 143, 149, 158, 170, 202, 221, 249, 267, 279, 282, 325, 357, 381, 415, 444, 450, 465, 470, 482, 790, 800, 801, 811, 812, 816, 844, 874], "q = (0, 0, 1/2)": [32, 32, 56, 56, 68, 68, 104, 104, 141, 141, 154, 154, 207, 207, 237, 237, 272, 272, 307, 307, 368, 368, 421, 421, 458, 458, 479, 479, 791, 791, 809, 809, 815, 815, 865, 865], "q = (1/2, 1/2, 0)": [34, 50, 57, 63, 72, 95, 110, 114, 127, 130, 146, 150, 184, 202, 233, 237, 266, 279, 301, 316, 364, 368, 421, 427, 459, 467, 471, 481, 792, 798, 804, 811, 812, 813, 843, 874], "q = (1, 0, 1/2)": [40, 40, 61, 61, 99, 99, 108, 108, 126, 126, 151, 151, 177, 177, 232, 232, 285, 285, 306, 306, 355, 355, 438, 438, 463, 463, 481, 481, 798, 798, 805, 805, 813, 813, 863, 863]}, "dispersion_cm-1": {"(ζ, 0, 0)": {"ζ = 0": [0, 0, 0, 67, 79, 87, 97, 110, 138, 142, 152, 172, 182, 204, 231, 259, 269, 272, 296, 312, 358, 383, 422, 422, 445, 465, 469, 501, 789, 792, 795, 813, 813, 817, 865, 874], "ζ = 1/2*": [32, 43, 56, 63, 77, 94, 106, 116, 122, 134, 139, 145, 201, 203, 220, 233, 271, 284, 304, 317, 355, 365, 434, 437, 440, 465, 481, 491, 792, 797, 797, 811, 816, 820, 852, 875], "ζ = 1": [17, 60, 68, 75, 80, 90, 90, 120, 127, 134, 141, 159, 164, 207, 211, 251, 262, 277, 292, 332, 346, 375, 421, 456, 456, 465, 470, 488, 791, 801, 802, 808, 815, 819, 847, 878]}, "(0, ζ, 0)": {"ζ = 0": [0, 0, 0, 66, 81, 87, 97, 112, 138, 142, 150, 182, 187, 204, 226, 252, 269, 272, 296, 319, 358, 392, 422, 422, 437, 465, 470, 474, 791, 795, 807, 811, 813, 817, 855, 865], "ζ = 1/2*": [-8, 48, 53, 68, 78, 90, 92, 133, 134, 135, 145, 158, 173, 194, 235, 249, 265, 279, 294, 317, 360, 370, 426, 436, 453, 459, 466, 484, 792, 797, 807, 811, 815, 816, 847, 862], "ζ = 1": [17, 60, 68, 75, 80, 90, 90, 120, 127, 134, 141, 159, 164, 207, 211, 251, 262, 277, 292, 332, 346, 375, 421, 456, 456, 465, 470, 488, 791, 801, 802, 808, 815, 819, 847, 878]}, "(0, 0, ζ)": {"ζ = 0": [0, 0, 0, 66, 79, 87, 97, 110, 138, 144, 150, 172, 182, 204, 229, 262, 269, 272, 296, 312, 358, 383, 422, 422, 446, 465, 469, 485, 789, 795, 805, 813, 813, 817, 864, 865], "ζ = 1/4*": [17, 25, 35, 59, 70, 94, 95, 103, 140, 146, 148, 163, 191, 216, 222, 254, 270, 273, 300, 311, 360, 378, 421, 422, 450, 464, 472, 483, 790, 794, 806, 812, 813, 816, 865, 865], "ζ = 1/2": [32, 32, 56, 56, 68, 68, 104, 104, 141, 141, 154, 154, 207, 207, 237, 237, 272, 272, 307, 307, 368, 368, 421, 421, 458, 458, 479, 479, 791, 791, 809, 809, 815, 815, 865, 865]}}, "density_of_states": {"bin_width_cm-1": 50, "percent_of_modes": [6, 11, 14, 6, 7, 8, 4, 5, 6, 10, 0, 0, 0, 0, 0, 6, 12, 4]}, "mean_frequency_cm-1": 366, "mean_frequency_by_element_cm-1": {"Ag": 134, "Se": 318, "O": 436}, "debye_temperature_of_the_mean_frequency_K": 702, "widest_gap_cm-1": 283, "branch_groups": [{"branches": 20, "range_cm-1": [0, 332], "kinetic_energy_percent": {"O": 52, "Ag": 28, "Se": 20}}, {"branches": 2, "range_cm-1": [346, 392], "kinetic_energy_percent": {"O": 84, "Se": 11}}, {"branches": 6, "range_cm-1": [415, 506], "kinetic_energy_percent": {"O": 86}}, {"branches": 6, "range_cm-1": [789, 820], "kinetic_energy_percent": {"O": 86, "Se": 13}}, {"branches": 2, "range_cm-1": [843, 878], "kinetic_energy_percent": {"O": 80, "Se": 20}}], "zero_point_energy_meV_per_atom": 68.0, "vibrational_free_energy_meV_per_atom": {"50 K": 67, "100 K": 64, "200 K": 51, "298 K": 30, "600 K": -69, "1000 K": -255}, "vibrational_entropy_J_per_K_mol_atoms": {"50 K": 3.4, "100 K": 8.4, "200 K": 17.0, "298 K": 23.8, "600 K": 38.5, "1000 K": 50.5}, "isochoric_heat_capacity_J_per_K_mol_atoms": {"50 K": 5.0, "100 K": 9.6, "200 K": 15.3, "298 K": 18.7, "600 K": 22.8, "1000 K": 24.1}, "isochoric_specific_heat_at_298_K_J_per_g_K": 0.447, "mean_on_site_force_constant_N_per_m": {"Ag": 187, "Se": 835, "O": 247}, "rms_displacement_along_one_axis_at_298_K_Å": null, "rms_displacement_along_one_axis_at_0_K_Å": null, "rms_displacement_by_axis_at_298_K_Å": null}, "structure": {"cell": {"a": 8.368, "b": 5.424, "c": 8.228, "beta": 95.35}, "sites": [["Ag", "4c", 0.25, 0.25, 0], ["Se", "4e", 0, 0.0831, 0.25], ["O", "8f", 0.0139, 0.2545, 0.0853], ["O", "8f", 0.1657, 0.0849, 0.7722]], "relaxed_in": "r²SCAN", "starting_structure": "a calculated one, made by putting other elements into a structure from the Materials Project or the Crystallography Open Database and relaxing it with the learned potential PET-OMat"}, "ground_state": {"method": "r²SCAN", "program": "dft", "energy_above_hull_meV_per_atom": 19, "magnetic_order": "ferromagnetic"}, "notes_on_the_results": {"notes": ["No mode is imaginary at the wavevectors that were calculated. Between them the interpolation dips to 25i cm⁻¹ in a few modes, which is probably its own error. Calculated directly at q = (1/3, 0, 1/3), where it gave 25i, the lowest mode is 36 cm⁻¹. At its other dips, calculated directly, the lowest mode is 34 cm⁻¹ at q = (0, 2/5, 0).", "The zone's boundary is listed only where a wave doubles the cell. The softest mode there has 67% of its kinetic energy on Ag and 31% on O.", "The displacements are unsettled and may be far off, and the sums at 50 to 200 K are less sure than the rest, since they rest on the longest waves, which the interpolation makes too soft.", "The forces are those of its calculated ferromagnetic order at 0 K.", "The remaining notes are on the crystal's structure and ground state.", "The crystal's relaxation moved far from the starting structure.", "Without a U, the gap in r²SCAN of a compound with moments on an open d shell can be several times too narrow."]}, "run_times": {"this_property": ["r²SCAN single point, 112 runs (spin-polarised): from 23 s (12 atoms, 384 k-points) to 4.0 min (72 atoms, 48 k-points) on 16 vCPUs, summing to 2.9 h.", "PBEsol+U single point, 4 runs (12 atoms, spin-polarised): from 7 s (30 k-points, light settings) to 10 s (50 k-points) on 4 vCPUs (AMD EPYC), summing to 33 s.", "PBEsol+U single point, 2 runs (12 atoms, spin-polarised): 12 s (243 k-points) and 13 s (240 k-points) on 16 vCPUs (AMD EPYC).", "PBEsol+U search for the lowest filling of the orbitals, 2 runs (12 atoms, spin-polarised, light settings): 5 s (16 k-points) and 31 s (18 k-points) on 4 vCPUs (AMD EPYC).", "PBEsol+U relaxation (12 atoms, 108 k-points, spin-polarised, 7 steps): 18 s on 16 vCPUs (AMD EPYC).", "PBEsol+U single point with band energies, 3 runs (12 atoms, 243 k-points, spin-polarised): from 13 s (bands at 26 k-points) to 21 s (bands at 221 k-points) on 16 vCPUs, summing to 50 s.", "PBEsol+U DFPT permittivity and Born charges with their ground state (12 atoms, 128 k-points, further k-points of its own for the field's response, spin-polarised): 38 s on 16 vCPUs (AMD EPYC).", "phonopy, phonon spectrum and thermal properties from given force constants (12 atoms): 4 s on 4 vCPUs (AMD EPYC).", "phonopy, phonon density of states from given force constants (12 atoms): 2 s on 4 vCPUs (AMD EPYC).", "phonopy, phonon dispersion from given force constants (12 atoms): 2 s on 4 vCPUs (AMD EPYC).", "Together these used 46 vCPU-hours."]}}